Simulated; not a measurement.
{"formula": "SrNiF6", "space_group": "R-3m", "property": "electronic permittivity and Born charges", "method": {"name": "HSE06 perturbation theory, with the ions held, on the structure from r²SCAN+U (U = 2.4 eV on Ni)", "program": "dft", "known_error": "In our tests of HSE06 on 19 crystals without moments, the electronic permittivity was typically 2% from the measured one, and at worst 35% too low."}, "notes": ["The indices and the reflectance, at normal incidence, hold well below the gap and above the vibrations, and the polarisability is by Clausius and Mossotti's relation. A single permittivity is a mean over directions, and the single index and the reflectance follow from the mean electronic permittivity. The principal indices are listed lowest first, and the birefringence is their spread.", "Tensors have x along a and y in the plane of a and b, and a Born tensor is that of the atom at its site's listed position, with a row for each direction of the field.", "The remaining notes are on the crystal's structure and ground state.", "In a compound of low-spin Fe, Co or Ni without moments, the gap in r²SCAN+U can be too wide as well as too narrow."], "caution": "Some of these results are doubtful; see the notes after them.", "structure": {"cell": {"a": 7.105, "c": 6.626}, "sites": [["Sr", "3a", 0, 0, 0], ["Ni", "3b", 0, 0, 0.5], ["F", "18h", 0.115, 0.885, 0.6614]], "relaxed_in": "r²SCAN+U (U = 2.4 eV on Ni)", "starting_structure": "a measured one from the Crystallography Open Database"}, "values": {"electronic_permittivity": 2.82, "refractive_index": 1.68, "principal_refractive_indices": [1.647, 1.647, 1.738], "birefringence": 0.091, "reflectance_below_the_gap": 0.064, "electronic_polarisability_Å3_per_formula_unit": 8.69, "electronic_permittivity_tensor": [[2.71, 0, 0], [0, 2.71, 0], [0, 0, 3.02]], "born_charges_e": [{"site": "Sr", "mean": 2.79, "tensor": [[2.69, 0, 0], [0, 2.69, 0], [0, 0, 3.01]]}, {"site": "Ni", "mean": 2.69, "tensor": [[2.55, 0, 0], [0, 2.55, 0], [0, 0, 2.96]]}, {"site": "F", "mean": -0.91, "tensor": [[-1.11, 0.41, -0.46], [0.41, -0.63, 0.27], [-0.53, 0.3, -0.99]]}]}, "ground_state": {"method": "r²SCAN+U", "program": "dft", "energy_above_hull_meV_per_atom": 0, "magnetic_order": "none"}, "notes_on_the_results": {"notes": ["The structure's stability wasn't tested in HSE06. In r²SCAN+U a vibration at Γ is imaginary, at 47i cm⁻¹."]}, "run_times": {"this_property": ["HSE06 single point (8 atoms, 54 k-points): 7 s on 16 vCPUs (AMD EPYC).", "HSE06 DFPT permittivity and Born charges with their ground state (8 atoms, 54 k-points, 96-point k-mesh for the field's response in a reduced basis, 3×3×3 k-mesh for the exact exchange in that response): 7.4 min on 16 vCPUs (AMD EPYC).", "Together these used 2.0 vCPU-hours."]}}